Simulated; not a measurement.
{"formula": "ZnAl2O4", "space_group": "Fd-3m", "property": "relaxed structure and ground state", "method": {"name": "AM05", "program": "VASP 6.6.1", "in_general": "The crystal is relaxed with density functional theory in VASP, a plane-wave PAW code, using AM05, a GGA functional, with spin. DFT starts from a learned potential's guess (PET-MAD or PET-OMat) where that lies near the starting structure, and from the starting structure too where the guess goes far. A few collinear magnetic orders are tried wherever a moment survives, and the relaxation keeps the starting symmetry unless such an order lowers it. All this is at 0 K, for perfectly ordered crystals, without zero-point energy, spin–orbit coupling, a Hubbard U or long-range dispersion forces. VASP gives the energies, forces and stresses, and our own optimiser moves the atoms and the cell, with the stress corrected for the finite cutoff."}, "values": {"volume_Å3_per_atom": 9.49, "density_g_per_cm3": 4.59, "band_gap_eV": 4.06, "least_direct_gap_eV": 4.06, "magnetic_order": "none"}, "structure": {"origin_choice": 2, "cell": {"a": 8.099}, "sites": [["Zn", "8a", 0.125, 0.125, 0.125], ["Al", "16d", 0.5, 0.5, 0.5], ["O", "32e", 0.2639, 0.2639, 0.2639]], "relaxed_in": "AM05", "starting_structure": "a measured one from the Crystallography Open Database", "before_relaxation": {"space_group": "Fd-3m", "origin_choice": 2, "cell": {"a": 8.085}, "sites": [["Zn", "8a", 0.125, 0.125, 0.125], ["Al", "16d", 0.5, 0.5, 0.5], ["O", "32e", 0.2644, 0.2644, 0.2644]]}}, "measured": ["Measured at an unlisted temperature: a = 8.085 Å (Popovic et al., American Mineralogist, 2009; COD 9013642). The relaxed volume is 0.5% larger. In the measured cell, the relaxed fractional coordinates put every atom within 0.01 Å of its measured place."], "notes_on_the_results": {"notes": ["Relaxed ZnAl₂O₄: space group Fd-3m, 14 atoms in the primitive cell, 9.49 Å³ per atom, 4.59 g/cm³", "Neighbours: Zn has 4 O at 1.95 Å [ZnO₄ tetrahedron]. Al has 6 O at 1.92 Å [AlO₆ octahedron, angles 83 to 97°]. O has 3 Al at 1.92 Å and 1 Zn at 1.95 Å. The shortest Al–Al distance is 2.86 Å, Zn–Al 3.36 Å and Zn–Zn 3.51 Å.", "Elemental O couldn't be calculated in AM05, so there is no formation energy.", "Magnetism: no moments survive from a start with parallel spins.", "Band gap (AM05): 4.06 eV, direct, at Γ."]}, "run_times": {"this_calculation": ["VASP, AM05 single point, 2 runs (14 atoms): 21 s (4×4×4 k-mesh, spin-polarised, light settings) and 43 s (6×6×6 k-mesh) on 16 vCPUs (Intel Xeon).", "The learned potential PET-OMat, finite-difference Hessian to precondition DFT's relaxation (14 atoms): 11 s on 4 vCPUs (AMD EPYC).", "VASP, AM05 relaxation (14 atoms, 4×4×4 k-mesh, 3 steps): 57 s on 16 vCPUs (AMD EPYC).", "VASP, AM05 single point with band energies (14 atoms, 4×4×4 k-mesh, bands at 52 k-points): 40 s on 16 vCPUs (Intel Xeon).", "Together these used 44 vCPU-minutes."]}}